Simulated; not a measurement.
{"formula": "Rb2Li14Pb3O14", "space_group": "Immm", "property": "point defect", "of": {"defect": "Rb vacancy"}, "method": {"name": "HSE06 supercell at one k-point, with the atoms held where r²SCAN left them after a search in PBEsol, and corrected for its size", "program": "VASP 6.6.1, with our DFT code for the band gap and the permittivities, and pydefect 0.10.1 for the correction", "known_error": "This sort of defect wasn't checked systematically, but donors' levels deeper than 0.1 eV were 0.3 eV from measured ones on average, and anion vacancies' 0.5 eV; it binds localised holes less deeply than our study in r²SCAN, by up to 2 eV in the widest gaps."}, "notes": ["Charges from +1 to −1 were calculated, in a supercell of 132 atoms whose images lie 10.8 Å apart. There, at one mean-value k-point, away from Γ, VASP relaxed seven defect structures with PBEsol, and then, with r²SCAN, the best at each charge that the defect held. A relaxation stops, often at its first step in the second functional, once it is predicted to gain under 4 meV more in the first or 8 meV in the second, and that gain is counted. One that runs out of steps may have up to 50 meV left. The size correction (after Kumagai and Oba) uses a static permittivity of 8.5 to 14.4 by axis.", "Only the nearest neighbours are listed, so longer bonds may be left out.", "In such a compound of Pb, HSE06's gap may be too wide as well as too narrow, and the levels' depths err with it.", "The remaining notes are on the crystal's structure and ground state.", "The gap in r²SCAN is typically 20 to 30% too narrow, by our tests."], "caution": "Some of these results are doubtful; see the notes after them.", "structure": {"cell": {"a": 7.27, "b": 7.958, "c": 12.837}, "sites": [["Rb", "4e", 0.2671, 0, 0], ["Li", "4g", 0, 0.3421, 0], ["Li", "8l", 0, 0.3547, 0.2688], ["Li", "16o", 0.2273, 0.344, 0.1345], ["Pb", "2c", 0.5, 0.5, 0], ["Pb", "4i", 0, 0, 0.228], ["O", "4f", 0.2048, 0.5, 0], ["O", "8l", 0, 0.187, 0.3728], ["O", "8l", 0, 0.2184, 0.1289], ["O", "8m", 0.2915, 0, 0.2497]], "relaxed_in": "r²SCAN", "starting_structure": "a calculated one from the Materials Project"}, "values": {"host_band_gap_eV": 3.42, "stable_charges": [0, -1], "further_charges_may_be_stable": true, "transition_levels": [{"charges": "0/-1", "above_valence_band_eV": null, "below_conduction_band_eV": null}]}, "ground_state": {"method": "r²SCAN", "program": "our DFT code", "energy_above_hull_meV_per_atom": 0, "magnetic_order": "none"}, "notes_on_the_results": {"notes": ["VASP then ran HSE06 on two of the defect's structures and on the perfect cell, with the atoms held. Those are the states that were stable in r²SCAN or might become so, and the hybrid hasn't tested any other charge. The valence-band top is the perfect cell's highest level, moved by r²SCAN's step from its k-point to the true top, and the gap of 3.4 eV is HSE06's by our DFT code. These values leave out spin–orbit coupling, which widens the ground state's gap by 0.02 eV.", "As the Fermi level rises through the gap, the defect's charge goes from 0 to −1. (0/−1) isn't settled: at a charge of 0, the study in r²SCAN, with self-interaction taken out, traps its hole, and the hybrid binds it less than that study does, and by under 0.6 eV if at all, on a structure from that study. It isn't known whether the defect can turn positive.", "Counting from the valence-band top, the study from r²SCAN's energies, in the same gap, has (0/−1) at 0.94 eV. That study's energy at a charge of 0 isn't plain r²SCAN's, whose self-interaction tends to spread a carrier. The trapped hole's energy is taken from its orbital, as calculated in the same structure without that carrier.", "At a charge of −1, one Rb atom nearby moves 1.6 Å, to lie between two empty sites, and then has 8 O at 2.99 to 3.58 Å and 4 Li at 3.23 Å.", "With self-interaction taken out, the study in r²SCAN traps a hole 0.94 eV from the valence-band top, at a charge of 0. Methods can differ by half an eV or more on such a carrier, even on one structure.", "These further numbers aren't settled. A state at a charge of 0 isn't counted, since a carrier is bound less than in r²SCAN with its self-interaction taken out. If it is counted, then by HSE06's own states, at 0 and −1, (0/−1) lies 0.45 eV above the valence-band top.", "No starting structure put a second hole into the first one's distortion, so a state with two may lie lower than any here, which would deepen its level or add one."]}, "run_times": {"this_property": ["Our DFT code, r²SCAN single point (33 atoms, 32 k-points): 19 s on 4 vCPUs (AMD EPYC).", "Our DFT code, HSE06 single point with band energies (33 atoms, 32 k-points, bands at 2 k-points): 2.3 min on 16 vCPUs (AMD EPYC).", "Our DFT code, r²SCAN single point with band energies (33 atoms, 4×4×4 k-mesh, bands at 4 k-points): 7 s on 16 vCPUs (AMD EPYC).", "Our DFT code, r²SCAN DFPT Γ-point phonons, permittivity and Born charges with their ground state (33 atoms, 48 k-points, further k-points of its own for the field's response): 89 s on 16 vCPUs (AMD EPYC).", "pydefect, finite-size charge corrections, 15 runs: 2 to 8 s each on 4 vCPUs (AMD EPYC), summing to 61 s.", "Its runs, timed or not, include those on the perfect crystal, and the semilocal search for the defect's structures."]}}